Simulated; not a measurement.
{"property": "binding energies and charge levels of a defect pair", "host": "fluorite CaF₂", "formula": "CaF2", "space_group": "Fm-3m", "defect": "La on a site of Ca next to La on a site of Ca", "symbol": "La_Ca–La_Ca", "method": "The defects' values and the gaps are calculated by DFT, and not measured. The main ones are the hybrid HSE06's, with PBE0's and r²SCAN's beside them where those were obtained. The program is the DFT code, a plane-wave PAW code, at 420 eV, with one mean-value k-point in each supercell. In every functional the cell is held at r²SCAN's lattice, and the host's sites and the distances between them are r²SCAN's. At each charge r²SCAN relaxed many starts in the small cell (sites, bonds made or broken, spins and random moves), and the best of those in the main cell. HSE06 then relaxed the best few at the charges that might be stable, with further starts where a carrier might settle on one atom. PBE0, whose gap is wider, relaxed HSE06's lowest states again. Charged cells have Kumagai and Oba's correction (Phys. Rev. B 89, 195205), by our own code, with the static permittivity. Band edges are the perfect crystal's in the same functional, a hybrid's from a coarse mesh plus r²SCAN's change to a fine one, and they aren't shifted to the measured gap. As a check of the size, r²SCAN's lowest structures were relaxed again in the large cell. There is no spin–orbit coupling, dispersion term or vibrational energy. Each run's spin is collinear and fixed. Open shells with no net spin were tried only on dangling bonds in a covalent crystal, or where some moments had turned over by themselves. Holes on separate anions were mostly tried only with parallel spins, so their net spin is undecided.", "known_error": "Against 60 measured levels of pairs, most of them in Si and none a deep one in an oxide, this method's HSE06 missed by 0.09 eV on average and by at most 0.42, so close levels or spins may be in the wrong order, and 14 of the 60 came out metastable or at or beyond a band's edge. Against 18 measured binding energies HSE06 missed by 0.21 eV on average and by at most 0.74, nearly always binding too strongly. Other functionals' values weren't checked against measurements. Levels in wide-gap oxides and nitrides are probably less sure, since they move with the share of exact exchange. The large cell moved about 95% of r²SCAN's levels and bindings by 0.09 eV or less, though it tends to move a layered host's further. Searching 61 defects again, with three times the random moves, found a lower state in HSE06 for 5 of them, by 0.2 to 0.5 eV, and at 7 of 183 stable charges.", "definitions": "The two parts are nearest neighbours of their kinds of site, and an interstitial lies beside its partner or on an atom beside it. A binding energy is the separate parts' energy less the pair's, so it's positive where they attract. At a fixed charge the parts share it in the cheapest way that their counted states allow, which may leave a hole (h⁺) or an electron (e⁻) to the crystal. At a given Fermi level each has its own stable charge, and electrons come and go at that level. A neutral defect is the lowest of its neutral state and its charged ones with their carriers given to the crystal, at the band's edge or self-trapped. Each charge has the lowest sites, shape and spin that were found for it, so a level may join states on unlike sites. Levels are thermodynamic. Stable charges, structures and unlabelled values are HSE06's. A level at or just beyond an edge is of a localised state, and may lie inside the real gap, above all where HSE06's is too narrow. Another functional's values are for the same charges, from its own valence band, and may lie outside its own gap. They're left out where no such state was obtained in it, or its lowest isn't counted. A state isn't counted if a carrier has over 30% of its weight spread on the far half of the atoms, so shallow, hydrogen-like levels are missing, and such a donor or acceptor shows as charged across the gap. Nor is one in which the host breaks down at an extreme charge, by joining its anions with more holes than the parts bring or by further atoms leaving their sites, though most that have a milder charge's shape do count, as do most pairs with v_O at +2. Such states weren't searched in full. A state's energy is its cell's less the perfect cell's, with its electrons exchanged at the valence band's top and no reservoir for its atoms. Its nearest atoms are in Å from its middle. An atom's moment is the spin in its share of the cell, which can be a neighbour's dangling bond's. A small v is a vacancy.", "notes_with_values_in_HSE06_unless_they_name_another_method": ["Some of these results are doubtful; see the notes after them."], "band_gap_eV": {"HSE06": 9.45, "PBE0": 10.22, "r2SCAN": 8.03}, "binding_energies": {"at_fixed_charge": [{"reaction": "La_Ca(+1) + La_Ca(+1) → La_Ca–La_Ca(+2)", "binding_eV": {"HSE06": -0.56, "PBE0": -0.56, "r2SCAN": -0.54, "r2SCAN_in_the_large_cell": -0.57}}, {"reaction": "La_Ca(0) + La_Ca(+1) → La_Ca–La_Ca(+1)", "binding_eV": {"HSE06": 0.4, "PBE0": 0.4, "r2SCAN": 0.45, "r2SCAN_in_the_large_cell": 0.45}}, {"reaction": "La_Ca(0) + La_Ca(0) → La_Ca–La_Ca(0)", "binding_eV": {"HSE06": 1.02, "PBE0": 1.02, "r2SCAN": 1.04, "r2SCAN_in_the_large_cell": 1.06}}, {"reaction": "La_Ca(-1) + La_Ca(0) → La_Ca–La_Ca(-1)", "binding_eV": {"HSE06": 1.24, "PBE0": 1.24, "r2SCAN": 1.29, "r2SCAN_in_the_large_cell": 1.3}}, {"reaction": "La_Ca(-1) + La_Ca(-1) → La_Ca–La_Ca(-2)", "binding_eV": {"HSE06": 0.63, "PBE0": 0.62, "r2SCAN": 0.7, "r2SCAN_in_the_large_cell": 0.7}}], "by_fermi_level_in_HSE06": [{"fermi_level": "the host's own trapped hole's", "reaction": "La_Ca(+1) + La_Ca(+1) → La_Ca–La_Ca(+2)", "binding_eV": {"HSE06": -0.56}}, {"fermi_level": "mid-gap", "reaction": "La_Ca(+1) + La_Ca(+1) → La_Ca–La_Ca(+2)", "binding_eV": {"HSE06": -0.56}}, {"fermi_level": "the conduction band's bottom", "reaction": "La_Ca(-2) + La_Ca(-2) → La_Ca–La_Ca(-2) + 2 e⁻", "binding_eV": {"HSE06": 0.42}}], "between_neutral_defects_in_HSE06": {"binding_eV": {"HSE06": 1.02}, "with_their_carriers_in_the_crystal": []}}, "stable_charges_in_HSE06": [2, 1, 0, -1, -2], "charge_transition_levels": [{"transition": "(+2/+1)", "above_valence_band_eV": {"HSE06": 7.65, "PBE0": 8.05, "r2SCAN": 6.39, "r2SCAN_in_the_large_cell": 6.36}, "below_conduction_band_in_HSE06_eV": 1.8}, {"transition": "(+1/0)", "above_valence_band_eV": {"HSE06": 7.98, "PBE0": 8.38, "r2SCAN": 6.77, "r2SCAN_in_the_large_cell": 6.77}, "below_conduction_band_in_HSE06_eV": 1.47}, {"transition": "(0/-1)", "above_valence_band_eV": {"HSE06": 8.56, "PBE0": 8.96, "r2SCAN": 7.45, "r2SCAN_in_the_large_cell": 7.44}, "below_conduction_band_in_HSE06_eV": 0.89}, {"transition": "(-1/-2)", "above_valence_band_eV": {"HSE06": 9.4, "PBE0": 9.8, "r2SCAN": 8.28, "r2SCAN_in_the_large_cell": 8.29}, "below_conduction_band_in_HSE06_eV": 0.05}], "parts_alone": {"La_Ca": {"stable_charges_in_HSE06": [1, 0, -1, -2], "charge_transition_levels": [{"transition": "(+1/0)", "above_valence_band_eV": {"HSE06": 8.61, "PBE0": 9.01, "r2SCAN": 7.37, "r2SCAN_in_the_large_cell": 7.38}, "below_conduction_band_in_HSE06_eV": 0.84}, {"transition": "(0/-1)", "above_valence_band_eV": {"HSE06": 8.78, "PBE0": 9.18, "r2SCAN": 7.7, "r2SCAN_in_the_large_cell": 7.68}, "below_conduction_band_in_HSE06_eV": 0.67}, {"transition": "(-1/-2)", "above_valence_band_eV": {"HSE06": 9.35, "r2SCAN": 8.13}, "below_conduction_band_in_HSE06_eV": 0.11}]}}, "states": [{"method": "HSE06", "charge": 2, "stable_for_fermi_levels_eV": [0.0, 7.65], "net_spin_μB": 0, "structure": "One La lies on an 8-fold site of Ca, with 8 F at 2.35 to 2.43 Å. One La lies on an 8-fold site of Ca, with 8 F at 2.35 to 2.43 Å. Those two atoms are 3.99 Å apart.", "energy_eV": {"HSE06": -8885.769}, "of_which_Kumagai_Oba_correction_eV": 1.474, "nearest_atoms": ["La -1.41 1.41 0.00", "La 1.41 -1.41 0.00", "F 2.76 -2.75 -1.38", "F -2.76 2.75 1.38", "F -2.75 2.75 -1.38", "F 2.75 -2.75 1.38", "F -0.01 -2.73 1.38", "F 0.01 2.73 -1.38", "F 2.73 0.01 -1.37", "F -2.73 -0.01 1.37", "F -2.72 -0.01 -1.38", "F 0.00 -2.73 -1.38", "F 2.72 0.01 1.38", "F 0.00 2.73 1.38", "F 0.00 0.00 -1.38", "F 0.00 0.00 1.38"]}, {"method": "HSE06", "charge": 1, "stable_for_fermi_levels_eV": [7.65, 7.98], "net_spin_μB": 1, "structure": "One La lies on an 8-fold site of Ca, with 8 F at 2.40 to 2.45 Å. One La lies on an 8-fold site of Ca, with 8 F at 2.40 to 2.45 Å. Those two atoms are 3.71 Å apart. Its largest moments, in μB, are 0.21 on La, 0.21 on La, 0.10 on F and 0.10 on F.", "energy_eV": {"HSE06": -8878.115}, "of_which_Kumagai_Oba_correction_eV": 0.51, "nearest_atoms": ["La 0.00 -1.31 -1.31", "La 0.00 1.31 1.31", "F -1.44 -2.76 -0.04", "F 1.44 0.04 2.76", "F 1.44 -2.75 -0.04", "F -1.44 0.04 2.75", "F -1.38 -2.69 -2.75", "F 1.38 2.75 2.69", "F 1.38 -2.69 -2.76", "F -1.38 2.76 2.69", "F -1.38 0.07 -2.78", "F 1.38 0.07 -2.78", "F 1.58 0.14 -0.14", "F 1.38 2.78 -0.07", "F -1.58 0.14 -0.15", "F -1.38 2.78 -0.07"], "next_state_found": {"method": "HSE06", "higher_by_eV": {"HSE06": 0.28}, "net_spin_μB": 1, "structure": "One F lies between the sites, with 2 La at 2.38 to 2.39 Å, 7 F at 2.42 to 2.94 Å and 3 Ca at 2.44 to 3.08 Å. One La lies on an 8-fold site of Ca, with 8 F at 2.38 to 2.48 Å. One La lies on an 8-fold site of Ca, with 8 F at 2.39 to 2.48 Å. A 4-fold site of F is empty, 1.79 Å from the F, 2.29 Å from the La and 2.29 Å from the La. Its largest moments, in μB, are 0.19 on La, 0.19 on La, 0.15 on Ca and 0.11 on F."}}, {"method": "HSE06", "charge": 0, "stable_for_fermi_levels_eV": [7.98, 8.56], "net_spin_μB": 2, "structure": "One La lies on an 8-fold site of Ca, with 8 F at 2.47 to 2.54 Å. One La lies on an 8-fold site of Ca, with 8 F at 2.47 to 2.54 Å. Those two atoms are 3.42 Å apart. Its largest moments, in μB, are 0.50 on La, 0.50 on La, 0.18 on F and 0.18 on F.", "energy_eV": {"HSE06": -8870.135}, "of_which_Kumagai_Oba_correction_eV": 0, "nearest_atoms": ["La 0.00 -1.21 -1.21", "La 0.00 1.21 1.21", "F 1.43 0.04 -2.79", "F -1.43 0.04 -2.79", "F 1.43 -2.79 0.04", "F -1.43 2.79 -0.04", "F 1.43 2.79 -0.04", "F -1.43 -2.79 0.04", "F -1.43 -0.04 2.79", "F 1.43 -0.04 2.79", "F -1.81 0.00 0.00", "F 1.81 0.00 0.00", "F -1.39 -2.71 -2.70", "F 1.39 2.71 2.71", "F 1.39 -2.71 -2.71", "F -1.40 2.71 2.71"], "next_state_found": {"method": "HSE06", "higher_by_eV": {"HSE06": 0.0}, "net_spin_μB": 0, "structure": "One F lies between the sites, with 2 La at 2.43 Å, 7 F at 2.48 to 2.71 Å and 3 Ca at 2.58 to 2.88 Å. One La lies on an 8-fold site of Ca, with 8 F at 2.41 to 2.55 Å. One La lies on an 8-fold site of Ca, with 8 F at 2.41 to 2.55 Å. A 4-fold site of F is empty, 2.09 Å from the F, 2.23 Å from the La and 2.23 Å from the La."}}, {"method": "HSE06", "charge": -1, "stable_for_fermi_levels_eV": [8.56, 9.4], "net_spin_μB": 1, "structure": "One F lies between the sites, with 2 La at 2.40 to 2.41 Å, 7 F at 2.49 to 2.74 Å and 3 Ca at 2.53 to 2.89 Å. One La lies on an 8-fold site of Ca, with 8 F at 2.40 to 2.63 Å. One La lies on an 8-fold site of Ca, with 8 F at 2.41 to 2.61 Å. A 4-fold site of F is empty, 2.08 Å from the F, 2.14 Å from the La and 2.17 Å from the La. Its largest moments, in μB, are 0.42 on La and 0.10 on La.", "energy_eV": {"HSE06": -8861.573}, "of_which_Kumagai_Oba_correction_eV": -0.045, "nearest_atoms": ["F -0.88 0.88 0.28", "La -0.95 -1.52 0.32", "La 1.53 0.95 0.34", "Ca -1.04 1.00 -2.24", "Ca 1.60 -1.63 -2.28", "F 0.33 2.62 -1.02", "F 3.20 -0.31 -0.97", "F 0.32 -3.22 -0.96", "F -2.67 -0.31 -1.01", "F 3.05 2.41 -0.97", "F 3.08 -0.33 1.81", "F 0.34 -0.31 2.13", "F -2.45 -3.06 -0.97", "F 0.30 2.52 1.88", "F 0.33 -3.08 1.83", "F -2.52 -0.30 1.89", "F -2.49 2.49 -0.96", "F 3.07 2.44 1.82", "F -2.45 -3.08 1.81", "F -2.47 2.47 1.84", "Ca -1.09 3.75 0.42", "F 0.30 -0.30 -3.82", "Ca -3.76 1.09 0.43", "Ca -1.11 1.10 3.17"], "next_state_found": {"method": "HSE06", "higher_by_eV": {"HSE06": 0.08}, "net_spin_μB": 1, "structure": "One La lies on an 8-fold site of Ca, with 8 F at 2.38 to 2.63 Å. One La lies on an 8-fold site of Ca, with 7 F at 2.44 to 2.62 Å. One F lies between the sites, with 1 La at 2.38 Å, 4 Ca at 2.43 to 2.88 Å and 7 F at 2.47 to 2.73 Å. A 4-fold site of F is empty, 2.14 Å from the La, 2.19 Å from the La and 2.07 Å from the F. Its largest moments, in μB, are 0.42 on La, 0.21 on La and 0.12 on F."}}, {"method": "HSE06", "charge": -2, "stable_for_fermi_levels_eV": [9.4, 9.45], "net_spin_μB": 2, "structure": "One F lies between the sites, with 2 La at 2.38 Å, 3 Ca at 2.38 to 3.00 Å and 7 F at 2.47 to 2.95 Å. One La lies on an 8-fold site of Ca, with 7 F at 2.38 to 2.62 Å. One F lies between the sites, with 2 Ca at 2.32 to 2.34 Å, 1 La at 2.38 Å and 8 F at 2.45 to 2.98 Å. One La lies on an 8-fold site of Ca, with 8 F at 2.38 to 2.60 Å. A 4-fold site of F is empty, 1.89 Å from the F, 2.20 Å from the La and 1.77 Å from the F. A 4-fold site of F is empty, 2.28 Å from the F, 2.23 Å from the La and 4.02 Å from the F. The two empty sites are 2.72 Å apart. Its largest moments, in μB, are 0.60 on La, 0.25 on Ca, 0.23 on La, 0.13 on Ca and 0.13 on F.", "energy_eV": {"HSE06": -8852.174}, "of_which_Kumagai_Oba_correction_eV": 0.304, "nearest_atoms": ["F 1.07 0.15 0.76", "La 1.23 0.44 -1.60", "F -1.01 -1.93 0.67", "La -1.28 0.42 0.91", "Ca -1.30 -2.23 -1.63", "Ca 1.28 -2.21 0.95", "Ca -1.32 3.13 -1.69", "Ca 1.31 3.14 0.94", "F 0.05 -3.85 -0.42", "F -0.03 -0.89 2.71", "F 2.99 -0.97 -0.37", "F -2.99 -0.85 -0.40", "F 0.01 1.90 2.48", "F -2.89 1.86 -0.38", "F -0.06 -0.92 -3.28", "F 2.88 1.85 -0.33", "F -2.76 1.85 2.37", "F -0.04 1.85 -3.26", "F 2.76 1.84 -3.15", "F -2.87 -0.94 2.45", "F 2.79 -0.94 2.42", "F 2.79 -0.96 -3.20", "F 0.01 -3.67 2.41", "F -2.79 -3.64 -0.39", "F -0.01 4.67 -0.37", "F 2.75 1.84 2.38"], "next_state_found": {"method": "HSE06", "higher_by_eV": {"HSE06": 0.06}, "net_spin_μB": 0, "structure": "One F lies between the sites, with 2 La at 2.41 Å, 3 Ca at 2.47 to 2.88 Å and 7 F at 2.49 to 2.77 Å. One La lies on an 8-fold site of Ca, with 8 F at 2.41 to 2.69 Å. One La lies on an 8-fold site of Ca, with 8 F at 2.41 to 2.68 Å. A 4-fold site of F is empty, 2.05 Å from the F, 2.13 Å from the La and 2.14 Å from the La. Its largest moments, in μB, are 0.29 on La and -0.28 on La."}}], "search": {"charges_tried": [-4, -3, -2, -1, 0, 1, 2], "r2SCAN_relaxations_in_the_small_cell": 391, "r2SCAN_relaxations_in_the_main_cell": 49, "HSE06_relaxations": 20}, "host_crystal": {"lattice": "relaxed in r²SCAN", "primitive_cell_Å": ["2.7193 -2.7193 0.0000", "-2.7193 0.0000 -2.7193", "2.7193 2.7193 0.0000"], "atoms_Å": ["Ca 0.0000 0.0000 0.0000", "F 1.3596 -1.3596 -1.3596", "F 1.3596 1.3596 -1.3596"], "static_permittivity_in_r2SCAN_xx_yy_zz": [7.2, 7.2, 7.2], "supercells": {"small": {"atoms": 72, "nearest_image_Å": 10.2}, "main": {"atoms": 120, "nearest_image_Å": 12.8, "matrix": [[-4, -3, -1], [-2, 2, 1], [-2, -3, -4]], "k_point": [0.23, -0.23, 0.25]}, "large": {"atoms": 240, "nearest_image_Å": 16.3}}}, "notes_on_the_results": {"notes_with_values_in_HSE06_unless_they_name_another_method": ["La_Ca–La_Ca(0) has another spin within 0.1 eV, so its spin is undecided.", "La_Ca–La_Ca(-1) has more of the host's atoms off their sites than at +2, so its further carriers may be held by the rearranged host as much as by the defect.", "La_Ca–La_Ca(-2) has another spin within 0.1 eV, so its spin is undecided.", "La_Ca–La_Ca(-2) has more of the host's atoms off their sites than at +2, so its further carriers may be held by the rearranged host as much as by the defect.", "La_Ca(-1) has more of the host's atoms off their sites than at +1, so its further carriers may be held by the rearranged host as much as by the defect.", "La_Ca(-2) has more of the host's atoms off their sites than at +1, so its further carriers may be held by the rearranged host as much as by the defect.", "La_Ca(-2) has more electrons than such parts usually hold, near the conduction band, so some may be the host's own.", "La_Ca(-2) wasn't searched in full, and its shape wasn't carried to further charges or to pairs, so a pair's binding against it may be too weak.", "In HSE06 the host traps a hole by itself, 0.40 eV from the band's edge, so a further one that a defect holds no more than 0.05 eV deeper isn't counted."]}, "run_times": ["search of many r²SCAN relaxations, four at a time, in the small cell, 9 runs (72 atoms): 399 to 2,066 s each on 16 vCPUs (AMD EPYC).", "r²SCAN relaxation, in the main cell, 50 runs: 33 to 237 s each on 8 vCPUs (AMD EPYC, Intel Xeon).", "HSE06 band edges, in the primitive cell (3 atoms): 7 s on 32 vCPUs (AMD EPYC).", "r²SCAN band edges, in the primitive cell, 2 runs (3 atoms): 5 to 17 s each on 32 vCPUs (AMD EPYC).", "HSE06 relaxation, in the main cell, 21 runs: 5 to 15 s each on one H100.", "r²SCAN relaxation, in the large cell, 6 runs: 4 to 10 s each on one H100.", "PBE0 relaxation, in the main cell, 6 runs: 5 to 11 s each on one H100.", "PBE0 band edges, in the primitive cell (3 atoms): 6 s on 32 vCPUs (AMD EPYC)."]}